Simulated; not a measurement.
{"formula": "KB5O6(OH)4·2H2O", "space_group": "Aea2", "property": "second-order optical susceptibility", "method": {"name": "r²SCAN perturbation theory to third order, for the electrons at low frequency with the ions held, on the structure from r²SCAN+rVV10", "program": "The DFT code, with our own scripts for the figures over directions", "known_error": "In our tests on 17 crystals with gaps over 1.5 eV in r²SCAN, a main entry was typically 15% from the one measured with infrared light and at worst 3 times it, in NaNO₂, and small entries were far rougher."}, "notes": ["The response has local fields but no excitons, and keeps r²SCAN's own gap, which is about 6.4 eV on its k-mesh, though a mesh can miss the band edges.", "d is half of χ⁽²⁾, in Voigt's notation with x, y and z along a, b and c. Symmetry, and Kleinman's at low frequency, gives the entries that aren't listed, and all change sign in the inverted crystal.", "A powder's d is Kurtz and Perry's root mean square over orientations, which ignores phase matching. The largest d is a size, without its sign.", "Miller's ratio is the powder's d over the cube of the mean linear susceptibility.", "The groups that contain hydrogen are held in one orientation here. In a real crystal such groups often turn or are disordered, which can average their share of the effect away.", "The remaining notes are on the crystal's structure and ground state.", "The gap in r²SCAN+rVV10 is typically 20 to 30% too narrow, by our tests."], "caution": "The crystal's structure or ground state is in some doubt; see the notes after the results.", "structure": {"cell": {"a": 10.951, "b": 11.071, "c": 8.826}, "sites": [["K", "4a", 0, 0, -0.0017], ["H", "8b", 0.0119, 0.2427, 0.2699], ["H", "8b", 0.0237, 0.3566, 0.1639], ["H", "8b", 0.1609, 0.1721, 0.7295], ["H", "8b", 0.251, 0.3147, 0.1442], ["B", "4a", 0, 0, 0.4025], ["B", "8b", 0.1909, 0.0949, 0.3071], ["B", "8b", 0.2067, 0.4454, 0.9996], ["O", "8b", 0.0145, 0.1736, 0.7571], ["O", "8b", 0.0672, 0.0855, 0.3051], ["O", "8b", 0.0836, 0.4305, 1.0003], ["O", "8b", 0.215, 0.3851, 0.5917], ["O", "8b", 0.2379, 0.0268, 0.9031], ["O", "8b", 0.2486, 0.1742, 0.2135]], "relaxed_in": "r²SCAN+rVV10", "starting_structure": "a calculated one from the Materials Project"}, "values": {"powder_d_pm_per_V": 0.06, "largest_d_with_pump_and_harmonic_polarised_alike_pm_per_V": 0.14, "light_polarised_for_that_d": "along c", "d_pm_per_V": {"d33": -0.14, "d31": 0.06, "d32": 0.0}, "refractive_indices_for_light_polarised": {"along a": 1.503, "along b": 1.453, "along c": 1.442}, "miller_ratio_pm_per_V": 0.041}, "measured": ["Measured: refractive index 1.436 (santite, at 589 nm, single value given for orthorhombic crystal)."], "ground_state": {"method": "r²SCAN+rVV10", "program": "dft", "energy_above_hull_meV_per_atom": 6, "magnetic_order": "none"}, "notes_on_the_results": {"notes": ["The remaining notes are on the crystal's structure and ground state.", "Learned potentials relaxed some other structures of this formula and put them higher, and DFT didn't calculate them, so one may still be lower."]}, "run_times": {"this_property": ["r²SCAN DFPT Raman tensors and χ⁽²⁾ with their ground state (52 atoms, 18 k-points, further k-points of its own for the field's response): 70 s on 16 vCPUs (AMD EPYC)."]}}